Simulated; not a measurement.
{"material": "P-31m Ta₂N(0001) on Fm-3m Ir(111)", "family": "joints between two conductors", "design": {"substrate": "Ir", "film": "Ta2N", "fit": 1}, "method": "One abrupt interface between two stoichiometric slabs in vacuum, at 0 K, with the film strained to the substrate. Indices are on the axes of each space group's standard setting. Each crystal was relaxed beforehand in r²SCAN+rVV10 in VASP. The learned potential PET-MAD ranked its faces and endings, and with D3 chose the arrangement, and but for magnetic metals and some other magnets set the film's thinning and inner displacements and each slab's far face, which DFT holds as they are. r²SCAN+rVV10 in our DFT code (PAW, 480 eV, dipole correction) relaxed up to 6 Å on each side of the interface, and the same atoms of each slab alone, for up to three pairs of endings. The values are those of the pair with the highest work of separation less the cost of its two cuts, which is the potential's less what the bare slabs gain in DFT.", "check_against_measurements": {"summary": "The works were compared with published values for 30 pairs. The 6 pairs of solid elements, whose values rest on estimated surface energies, were 0.27 J/m² off (root mean square), but the 24 of a metal on a carbide, nitride or boride, mostly measured as liquid drops and then raised by 28% (the median by which the solid metals' calculated surface energies exceed their liquids' measured surface tensions), were 1.3 J/m² too high on average, and their differences hardly beat predicting none (1.15 against 1.26 J/m²). The work functions of 41 faces, nearly all of elements, were 0.31 eV off, and 0.11 eV too low on average. Works between other compounds, and the distance, are unchecked. About a fifth of the library was added after this comparison: most of its magnets, ordered alloys and semimetals, every crystal of over 24 atoms, and those with Pr, Nd or a noble gas.", "properties": {"work of separation": {"bar": "missed, with an error in a change of 1.18 J/m², against a bar of 0.45 and 1.44 for predicting no change", "least_change_taken_as_resolved": "1.45 J/m²"}, "contact potential": {"bar": "missed, with an error in a change of 0.41 eV, against a bar of 0.30 and 0.82 for predicting no change", "least_change_taken_as_resolved": "0.45 eV"}}}, "warnings": ["Nothing tests how far the two crystals would react in time, or whether this interface could be grown. Other faces, endings or oxygen contents can give very different values."], "substrate": {"formula": "Ir", "space_group": "Fm-3m", "lattice_lengths_A": [3.833, 3.833, 3.833], "face": "(111)", "cells_in_the_ending": 1, "outer_planes_before_relaxing": "Ir, Ir at 2.2 Å", "bare_work_function_eV": 5.63}, "film": {"formula": "Ta2N", "space_group": "P-31m", "lattice_lengths_A": [5.279, 5.279, 4.923], "face": "(0001)", "cells_in_the_ending": 1, "outer_planes_before_relaxing": "Ta₃, N at 1.2 Å, Ta₃ at 2.4 Å", "on_the_relaxed_bare_face": "each element's outermost atom lies at a depth of 0.0 Å for Ta and 1.1 Å for N", "note": "The lattice lengths are the unstrained crystal's, and the bare levels the strained film's.", "bare_work_function_eV": 4.88}, "fit": "1 cell of Ta₂N(0001) on 4 of Ir(111), with [2-1-10] along [10-1], in 25.4 Å² and 51 atoms; the film is strained by +2.7% and +2.7% in the plane and −2.8% along its normal", "values": {"work_of_separation_J_per_m2": 6.9, "shortest_distance_across_A": 2.48, "contact_potential_eV": -0.75}, "standard_errors": {}, "definitions": {"work_of_separation_J_per_m2": "The energy to part the interface into two relaxed slabs, with the film still strained.", "shortest_distance_across_A": "The shortest distance between an atom of the substrate and one of the film.", "contact_potential_eV": "The film's work function less the substrate's, on the bare faces that join."}, "search": ["the learned potential PET-MAD, with D3's dispersion, relaxed 32 placings of 3 pairs of endings, and has a work of separation of 6.90 J/m² for this one", "Ta₂N ends, before relaxing and in one cell of its face, in Ta₃, N at 1.2 Å, Ta₃ at 2.4 Å"], "other_endings": [], "bonding": "shortest distance across 2.48 Å (Ta–Ir, the film's atom first); contacts within 1.17 times their covalent radii and 0.7 Å of both atoms' shortest: Ta–Ir 31.4 per nm² at 2.48–3.11 Å", "structure": {"cell_A": [[5.42, 0.0, 0.0], [-2.71, 4.694, 0.0], [0.0, 0.0, 40.32]], "symbols": "Ir Ir Ir Ir Ir Ir Ir Ir Ir Ir Ir Ir Ir Ir Ir Ir Ir Ir Ir Ir Ir Ir Ir Ir N N Ta Ta Ta N Ta Ta Ta N N Ta Ta Ta N Ta Ta Ta N N Ta Ta Ta N Ta Ta Ta", "substrate_atoms": 24, "positions_from_the_learned_potential_A": [[1.36, 0.78, 7.12], [0.0, 1.56, 9.28], [0.0, 0.0, 11.48], [1.35, 0.79, 13.71], [-0.02, 1.59, 15.91], [0.02, 0.07, 18.22], [0.0, 3.13, 7.12], [-1.35, 3.91, 9.28], [-1.36, 2.35, 11.48], [0.01, 3.14, 13.71], [-1.36, 3.92, 15.91], [3.97, 2.4, 18.19], [4.07, 0.78, 7.12], [2.71, 1.56, 9.28], [2.71, -0.0, 11.48], [4.07, 0.78, 13.71], [2.7, 1.54, 15.91], [0.03, 4.63, 18.08], [2.71, 3.13, 7.12], [1.36, 3.91, 9.28], [1.36, 2.35, 11.48], [2.72, 3.12, 13.71], [1.4, 3.9, 15.91], [1.34, 2.33, 18.28], [1.38, 2.07, 33.2], [-1.33, 3.64, 33.2], [0.45, 3.59, 32.33], [0.53, 0.51, 32.33], [3.15, 2.13, 32.33], [4.09, 0.52, 31.16], [-0.43, 2.08, 29.98], [2.28, 0.51, 29.98], [2.28, 3.64, 29.98], [1.38, 2.08, 28.77], [-1.33, 3.64, 28.77], [0.47, 3.64, 27.56], [0.48, 0.51, 27.56], [3.18, 2.09, 27.56], [4.09, 0.51, 26.38], [-0.42, 2.08, 25.2], [2.28, 0.51, 25.2], [2.28, 3.64, 25.2], [1.38, 2.08, 23.99], [-1.33, 3.64, 23.99], [0.48, 3.65, 22.78], [0.46, 0.51, 22.79], [3.19, 2.05, 22.81], [4.09, 0.51, 21.6], [-0.36, 2.04, 20.41], [2.27, 0.62, 20.4], [2.29, 3.61, 20.43]], "relaxed_positions_A": [[1.36, 0.78, 7.12], [0.0, 1.56, 9.28], [0.0, 0.0, 11.48], [1.34, 0.78, 13.7], [-0.03, 1.59, 15.89], [0.04, 0.08, 18.16], [0.0, 3.13, 7.12], [-1.35, 3.91, 9.28], [-1.36, 2.35, 11.48], [-0.0, 3.14, 13.7], [-1.36, 3.92, 15.91], [3.93, 2.39, 18.18], [4.07, 0.78, 7.12], [2.71, 1.56, 9.28], [2.71, 0.0, 11.48], [4.06, 0.78, 13.7], [2.7, 1.53, 15.9], [0.03, 4.61, 18.12], [2.71, 3.13, 7.12], [1.36, 3.91, 9.28], [1.36, 2.35, 11.48], [2.71, 3.12, 13.7], [1.39, 3.9, 15.9], [1.32, 2.33, 18.24], [1.33, 2.19, 33.21], [-1.37, 3.76, 33.22], [0.4, 3.71, 32.34], [0.48, 0.63, 32.34], [3.11, 2.25, 32.34], [4.04, 0.63, 31.17], [-0.47, 2.2, 29.99], [2.24, 0.63, 29.99], [2.24, 3.76, 29.99], [1.33, 2.2, 28.79], [-1.38, 3.76, 28.79], [0.42, 3.75, 27.58], [0.43, 0.63, 27.58], [3.14, 2.21, 27.57], [4.04, 0.63, 26.39], [-0.48, 2.19, 25.2], [2.24, 0.63, 25.2], [2.23, 3.76, 25.2], [1.33, 2.2, 23.98], [-1.38, 3.76, 23.98], [0.42, 3.76, 22.74], [0.42, 0.63, 22.76], [3.13, 2.2, 22.76], [4.03, 0.65, 21.56], [-0.4, 2.19, 20.39], [2.2, 0.76, 20.39], [2.19, 3.73, 20.37]], "largest_force_eV_per_A": 0.073}, "run_times": ["structure search with the learned potential PET-MAD and D3 (51 atoms): 107 s on 16 vCPUs (AMD EPYC).", "r²SCAN+rVV10 relaxation of a slab in our DFT code, 3 runs (24 to 51 atoms): 48 to 142 s each on 16 vCPUs (AMD EPYC, Intel Xeon).", "r²SCAN+rVV10 single point of a slab in our DFT code, 3 runs (24 to 51 atoms): 26 to 99 s each on 16 vCPUs (AMD EPYC)."]}